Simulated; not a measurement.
{"formula": "Eu2PdH4", "space_group": "Pnma", "property": "surface energy and band edges", "of": {"face": "(1 0 0)", "termination": "half a plane of Eu2H2, with Eu at 1.14 Å, 3 H at 1.33 Å, Pd at 1.81 Å, Pd at 1.97 Å, 3 H at 2.45 Å, Eu at 2.64 Å and Eu2H2 at 3.75 Å beneath it as cut"}, "method": {"name": "r²SCAN on a slab, with HSE06 for the band edges that are marked so", "program": "our DFT code", "known_error": "Magnets with a gap are untested, and on ten faces of other crystals ionisation energies were on average 0.8 eV too low in r²SCAN and 0.4 eV off in HSE06, and up to 1.7 and 1.1 too low."}, "notes": ["The slab was started in the crystal's magnetic order, and no other was tried at the face.", "The moments are sizes, for each element's outermost atoms, however deep those lie. Each is within a sphere whose radius is about 0.4 of its atom's shortest bond, so a change in that bond at the face changes the value by that alone.", "The cut leaves half of one plane on each side, and a face that ends in a whole plane can have very different values.", "The slab's atoms weren't shaken in DFT, so any distortion that orders the orbitals at the face may have been missed. In our tests with a U on six faces whose ions have a choice of orbitals, shaking lowered two surface energies, by 12 and 23%.", "The slab is bare and stoichiometric. A learned potential (PET-OMat) chose its cut and starting positions, from which r²SCAN relaxed it, with its middle held. A reconstruction may have been missed.", "The remaining notes are on the crystal's structure and ground state.", "r²SCAN can make the volume of a compound of divalent Eu 5% too small.", "r²SCAN puts europium's filled 4f states too high, so the real gap may be much wider than r²SCAN's.", "r²SCAN can choose the wrong magnetic order, or give one to a crystal that really has none."], "caution": "Some of these results are doubtful; see the notes after them.", "structure": {"cell": {"a": 7.444, "b": 5.382, "c": 9.489}, "sites": [["Eu", "4c", 0.0093, 0.25, 0.1692], ["Eu", "4c", 0.3505, 0.25, 0.9092], ["Pd", "4c", 0.2612, 0.25, 0.5853], ["H", "4c", 0.173, 0.25, 0.4071], ["H", "4c", 0.4989, 0.25, 0.6024], ["H", "8d", 0.1758, 0.5257, 0.6571]], "relaxed_in": "r²SCAN", "starting_structure": "a measured one, of the deuterated compound, from the Crystallography Open Database", "slab": {"atoms": 84, "thickness_A": 22.3, "surface_cell": {"a": 5.38, "b": 9.49, "gamma": 90.0}}}, "values": {"surface_energy_J_per_m2": 0.81, "ionisation_energy_eV": 1.74, "electron_affinity_eV": 1.27, "ionisation_energy_hse06_eV": 2.48, "electron_affinity_hse06_eV": 0.82, "gap_at_face_eV": 0.47, "tensile_surface_stress_averaged_over_directions_N_per_m": 1.0, "outer_atoms_move_out_from_slab_middle_A": {"H": -0.1, "Eu": -0.28}, "moment_within_spheres_of_topmost_atoms_μB": {"Eu": 6.71}, "their_moment_within_spheres_in_the_crystal_μB": {"Eu": 6.68}}, "ground_state": {"method": "r²SCAN", "program": "our DFT code", "energy_above_hull_meV_per_atom": 26, "magnetic_order": "ferromagnetic"}, "notes_on_the_results": {"notes": ["The ionisation energy lies outside the usual range, so it may be wrong.", "Relaxing moves H atoms by up to 1.7 Å, so the values are of a face that has rearranged, and may no longer end as it was cut.", "The band edges in HSE06 rest on its gap for the crystal, of 1.66 eV. With divalent europium this gap depends on the code: VASP's is usually about 0.3 eV narrower than our DFT code's.", "The cut breaks 35.2 Eu–H (2.57 to 2.97 Å), 11.7 Eu–Eu (3.54 to 3.68 Å) and 3.9 Eu–Pd (3.06 Å) bonds per nm², besides 7.8 Eu–Pd (3.29 Å) contacts, for the two new faces together.", "Another cut of this face, which the learned potential puts about as low or lower, wasn't calculated to the end or failed a check."]}, "run_times": {"this_property": ["The learned potential PET-OMat, first guess at the structure, which DFT may not use (28 atoms): 10 s on 4 vCPUs (AMD EPYC).", "The learned potential PET-OMat, screening and relaxations of candidate slabs, 4 runs: from 73 s (at most 96 atoms, 1 face) to 6.2 min (at most 96 atoms, 10 faces) on 16 vCPUs, summing to 15 min.", "Our DFT code, r²SCAN relaxation in a fixed cell, 8 runs (spin-polarised, cell with vacuum): from 64 s (84 atoms, 15 k-points, 2 steps) to 7.0 min (56 atoms, 15 k-points, 11 steps) on 16 vCPUs (Intel Xeon), summing to 22 min.", "Our DFT code, r²SCAN single point, 18 runs (spin-polarised): from 26 s (28 atoms, 90 k-points) to 16 min (84 atoms, 66 k-points, cell with vacuum) on 16 vCPUs (Intel Xeon), summing to 49 min.", "Our DFT code, r²SCAN single point with band energies, 5 runs (spin-polarised): from 22 s (28 atoms, 64 k-points, bands at 1 k-point) to 10 min (84 atoms, 18 k-points, bands at 22 k-points, cell with vacuum) on 16 vCPUs (Intel Xeon), summing to 29 min.", "Our DFT code, r²SCAN single point with band energies (28 atoms, 24 k-points, bands at 1 k-point, spin-polarised): 38 s on 4 vCPUs (Intel Xeon).", "Our DFT code, HSE06 single point with band energies (28 atoms, 24 k-points, bands at 3 k-points, spin-polarised): 1.9 min on 16 vCPUs (Intel Xeon).", "Our DFT code, HSE06 single point, 4 runs (56 atoms, spin-polarised, cell with vacuum): from 5.4 min (6 k-points) to 6.9 min (9 k-points) on 16 vCPUs, summing to 26 min.", "Together these used 38 vCPU-hours.", "These runs were for 5 cuts of its faces together."]}}